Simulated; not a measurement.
{"formula": "NaAsS2", "space_group": "P2_1/c", "property": "relaxed structure and ground state", "method": {"name": "r²SCAN", "program": "ABINIT 10.8.3", "in_general": "The crystal is relaxed with density functional theory in ABINIT, a plane-wave PAW code, using r²SCAN, a meta-GGA functional, with spin. DFT starts from a learned potential's guess (PET-MAD or PET-OMat) where that lies near the starting structure, and from the starting structure too where the guess goes far. A few collinear magnetic orders are tried wherever a moment survives, and the relaxation keeps the starting symmetry unless such an order lowers it. All this is at 0 K, for perfectly ordered crystals, without zero-point energy, spin–orbit coupling, a Hubbard U or long-range dispersion forces. ABINIT's PAW files are the JTH set, which was made with PBE."}, "caution": "Some of these results are doubtful; see the notes after them.", "values": {"volume_Å3_per_atom": 23.78, "density_g_per_cm3": 2.83, "formation_energy_eV_per_atom": -0.718, "band_gap_eV": 1.5, "least_direct_gap_eV": 1.5, "magnetic_order": "none"}, "structure": {"cell": {"a": 5.861, "b": 11.562, "c": 5.614, "beta": 90.25}, "sites": [["Na", "4e", -0.005, 0.1246, 0.2592], ["As", "4e", 0.4389, 0.1445, 0.7431], ["S", "4e", 0.0694, 0.126, 0.7606], ["S", "4e", 0.4979, 0.661, 0.1677]], "relaxed_in": "r²SCAN", "starting_structure": "a measured one from the Crystallography Open Database", "before_relaxation": {"space_group": "P2_1/c", "cell": {"a": 5.859, "b": 11.291, "c": 5.569, "beta": 92.95}, "sites": [["Na", "4e", 0.0095, 0.1246, 0.2687], ["As", "4e", 0.4606, 0.1416, 0.7779], ["S", "4e", 0.0922, 0.1242, 0.7753], ["S", "4e", 0.4768, 0.6607, 0.1303]]}}, "measured": ["Measured at an unlisted temperature: a = 5.859 Å, b = 11.291 Å, c = 5.569 Å and β = 92.95° (Palazzi and Jaulmes, Acta Crystallographica B 33, 908, 1977; COD 2107325). The relaxed volume is 3.4% larger. In the measured cell, the relaxed fractional coordinates put every atom within 0.24 Å of its measured place."], "notes_on_the_results": {"notes": ["Relaxed NaAsS₂: space group P2_1/c, 16 atoms in the primitive cell, 23.78 Å³ per atom, 2.83 g/cm³", "Neighbours: Na has 6 S at 2.83 to 3.03 Å [NaS₆ octahedron, angles 73 to 107°]. As has 3 S (1 at 2.18, 1 at 2.33 and 1 at 2.34 Å) [AsS₃ trigonal pyramid]. S1 has 1 As at 2.18 Å and 4 Na (1 at 2.83, 1 at 2.85 and 2 at 2.92 Å). S2 has 2 As at 2.33 and 2.34 Å (105° apart) and 2 Na at 2.95 and 3.03 Å. The shortest Na–Na distance is 3.95 Å.", "DFT ends in this structure from a learned potential's guess. From the starting structure it ends in a similar one, which isn't clearly lower.", "Formation energy: −0.718 eV per atom, from bcc Na (space group Im-3m), black As (space group Cmce, not its usual form) and orthorhombic S₈ (space group Fddd).", "Magnetism: no moments survive from a start with parallel spins.", "Band gap (r²SCAN): 1.50 eV, direct, at the zone-boundary point k = (0.5, 0, 0). Here k is in the reciprocal axes of the conventional cell."]}, "run_times": {"this_calculation": ["ABINIT, r²SCAN single point, 4 runs (16 atoms): from 4.3 min (16 k-points, spin-polarised, light settings) to 6.8 min (60 k-points) on 16 vCPUs, summing to 23 min.", "The learned potential PET-OMat, finite-difference Hessian to precondition DFT's relaxation, 3 runs (16 atoms): 8 to 9 s each on 4 vCPUs (AMD EPYC), summing to 26 s.", "ABINIT, r²SCAN relaxation, 3 runs (16 atoms): from 7.3 min (8 k-points, 4 steps) to 18 min (16 k-points, 5 steps) on 16 vCPUs, summing to 43 min.", "ABINIT, r²SCAN single point with band energies (16 atoms, 24 k-points, bands at 82 k-points): 11 min on 16 vCPUs (AMD EPYC).", "Together these used 21 vCPU-hours."]}}